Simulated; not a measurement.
{"formula": "NiIrPt6", "space_group": "I4/mmm", "property": "magnetocrystalline anisotropy and orbital moments", "method": {"name": "r²SCAN with spin–orbit coupling, in the projected form, by second variation, summed by tetrahedra", "program": "dft", "known_error": "On 20 ferromagnetic metals in our tests, given their measured structures and orders, it had the measured easy direction for 16 and the anisotropy constant within a factor of two for 10, but another order can reverse its sign. r²SCAN has no unique form for spins that can tilt. On 60 random magnets with small cells, in the DFT code but with smearing, older PAW data and coarser k-meshes, the spin–orbit part in its multicollinear form, which we trust less, differed from the projected form's by a median of 21%, and had the other sign for 6. In the projected form, second variation came within 10% of self-consistent runs for 56 of the 58 of those that had both."}, "notes": ["With so heavy an element, second variation can be a third off a self-consistent result.", "The anisotropy is for 0 K, and includes the dipolar energy. We haven't tested the orbital moments against measurements.", "An element's sites are numbered as they come in the structure.", "The remaining notes are on the crystal's structure and ground state.", "r²SCAN can give a metal moments that are too large, or that the real one lacks, and can choose the wrong order."], "values": {"anisotropy_constant_MJ_per_m3": -1.23, "anisotropy_energy_meV_per_magnetic_atom": -0.9, "easy_plane_at_right_angles_to": "c", "direction_is_clear_of_the_k_point_error": true, "field_that_turns_it_out_of_the_plane_T": 12, "spin_magnetisation_T": 0.26, "orbital_moments_μB": {"spins along c": {"Ni": -0.028, "Ir": 0.15, "Pt1": 0.031, "Pt2": 0.045}, "spins along [110]": {"Ni": -0.006, "Ir": 0.08, "Pt1": 0.038, "Pt2": 0.05}}}, "structure": {"cell": {"a": 3.867, "c": 15.699}, "sites": [["Ni", "2a", 0, 0, 0], ["Ir", "2b", 0, 0, 0.5], ["Pt", "4e", 0, 0, 0.2517], ["Pt", "8g", 0, 0.5, 0.1185]], "relaxed_in": "r²SCAN", "starting_structure": "a calculated one from the Alexandria database"}, "ground_state": {"method": "r²SCAN", "program": "dft", "energy_above_hull_meV_per_atom": 34, "magnetic_order": "ferromagnetic"}, "notes_on_the_results": {"notes": ["Spin–orbit coupling is added to the collinear state by second variation. In r²SCAN the spin moments within atomic spheres are Ni 1.16, Ir 0.45, Pt1 0.17, Pt2 0.19 μB. The magnetic atoms are taken to be those of Ni.", "The spins lie in the plane at right angles to c. Along c they cost 0.90 meV per magnetic atom more, so K = −1.23 MJ/m³, to within about 0.17 from the k-points and how they are summed.", "In meV per magnetic atom, the energy along [110] less that along c is made of −0.82 from spin–orbit coupling in second variation with smearing, −0.07 from removing the smearing and −0.01 from the dipolar fields between the atoms (without a sample's shape). Half the change in each element's spin–orbit energy is Ni −0.11, Ir −1.09, Pt +0.44. That splits what two elements cause together equally between them, and would add up to the first part if second order were exact.", "Orbital moments are means over a site's atoms, projected on orthogonalised (Löwdin) atomic orbitals, in second variation, and positive where parallel to the atom's spin.", "As a magnet it has no easy axis, and so no magnetic hardness.", "The dipolar part is summed over the spin density of the run without spin–orbit coupling. It leaves out each atom's field on itself, taking an atom to be all the points that lie nearest to it.", "In its projected form, r²SCAN sees the spin density only along the direction that is being tested, so a tilt of the spins away from that direction has no exchange field.", "By the DFT code's own check, the state without spin–orbit coupling may be unstable. No lower one was sought, and it could have another anisotropy.", "The finest k-mesh has 13,824 points. The directions' energies are summed on it by tetrahedra, which have no smearing but converge more slowly with the k-mesh. The density, the spin and orbital moments and the elements' shares have a Gaussian smearing of 0.1 eV. The PAW data and the cutoff, of 627 eV, are the defaults of the DFT code."]}, "run_times": {"this_property": ["r²SCAN single point (8 atoms, 512 k-points, spin-polarised): 94 s on 4 vCPUs (Intel Xeon).", "NumPy and SciPy, dipolar sum over the spin density: 10 s on 4 vCPUs (Intel Xeon).", "r²SCAN single point with force-theorem magnetic anisotropy, continued from the converged state, 3 runs (8 atoms, 512 k-points, spin-polarised): from 3.9 min to 21 min (13,824-point k-mesh for the non-self-consistent bands) on 4 vCPUs (Intel Xeon), summing to 38 min.", "Together these used 2.7 vCPU-hours."]}}